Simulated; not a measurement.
{"formula": "Fe2V2O7", "space_group": "C2/m", "property": "orbital make-up of the electronic states", "method": {"name": "r²SCAN+U (U = 2.5 eV on Fe and 1 eV on V), with Löwdin's projections of the states", "program": "our DFT code", "known_error": "In our tests on eleven compounds of Cr to Ni, VASP's U, which acts on other orbitals than our DFT code's, gave the d states 1 to 9 points more of the valence edge, in one made the lowest empty state another band's, and moved the d states' centre up by up to 0.4 eV and the anion's p down by up to 0.6 in the five where those were compared, while another choice of orbitals often changes a share by 10 to 60% of itself."}, "notes": ["Our DFT code projects the states on free atoms' orbitals, made orthogonal by Löwdin's method, and our own script averages over energy, so counts and shares are approximate.", "A shell's centre is the mean energy of the middle 80% of its filled states, over all its element's atoms, and its marks are the means around their 10% and 90% points. Its count includes its share of the bonds, so a formally empty shell has one too.", "What a shell has below the lowest energy that is counted, as in the 2s bands of N, O and F, is left out, so its count can be short.", "Energies are from the valence-band top, and states are counted down to −12 eV. A shell may have gaps between its marks, so its centre is a mean and needn't be a level. Weight in a distant band can pull a mark far out, and the centre too.", "The U lowers the filled states of the shell that it acts on and raises the empty ones, so these figures depend on its size.", "The shares of the highest filled and the lowest empty state are means over any states that are degenerate with them. Those within 0.3 eV can differ, since a flatter band nearby can outweigh that state.", "The rest of the states lies in shells that aren't named, such as most elements' outer s, or in no orbital, as between the atoms. Most metals' empty p shells aren't projected on, so their neighbours' counts and shares take in part of that weight.", "The remaining notes are on the crystal's structure and ground state.", "In our tests on oxides, the gap in r²SCAN with a U missed measured ones by 0.5 eV on average, and was about as often too wide as too narrow.", "r²SCAN+U can choose the wrong magnetic order, or give one to a crystal that really has none."], "caution": "The crystal's structure or ground state is in some doubt; see the notes after the results.", "values": {"filled_shells": {"Fe 3d": {"electrons_per_atom": 6.1, "centre_eV": -3.66, "lower_mark_eV": -6.4, "upper_mark_eV": -0.5}, "V 3d": {"electrons_per_atom": 2.9, "centre_eV": -5.3, "lower_mark_eV": -6.7, "upper_mark_eV": -2.8}, "O 2p": {"electrons_per_atom": 4.9, "centre_eV": -4.43, "lower_mark_eV": -6.5, "upper_mark_eV": -2.3}}, "shares_within_0.3_eV_of_the_valence_band_top_percent": {"Fe 3d": 87, "O 2p": 9, "V 3d": 4, "the rest": 1}, "shares_within_0.3_eV_of_the_conduction_band_bottom_percent": {"V 3d": 75, "O 2p": 17, "Fe 3d": 3, "the rest": 4}, "shares_of_the_highest_filled_state_percent": {"Fe 3d": 86, "O 2p": 11, "V 3d": 3}, "shares_of_the_lowest_empty_state_percent": {"V 3d": 76, "O 2p": 14, "Fe 3d": 3, "the rest": 6}}, "structure": {"cell": {"a": 6.408, "b": 8.749, "c": 4.922, "beta": 101.19}, "sites": [["Fe", "4g", 0, 0.3108, 0], ["V", "4i", 0.247, 0, 0.3979], ["O", "2c", 0, 0, 0.5], ["O", "4i", 0.4163, 0, 0.7199], ["O", "8j", 0.2367, 0.1638, 0.2062]], "relaxed_in": "r²SCAN+U (U = 2.5 eV on Fe and 1 eV on V)", "starting_structure": "a calculated one from the Open Quantum Materials Database"}, "ground_state": {"method": "r²SCAN+U", "program": "our DFT code", "energy_above_hull_meV_per_atom": 33, "magnetic_order": "antiferromagnetic"}, "notes_on_the_results": {"notes": ["The remaining notes are on the crystal's structure and ground state.", "The electrons with a U may settle in several states, and this is the lowest that a search found in this cell."]}, "run_times": {"this_property": ["Our DFT code, r²SCAN+U single point with density of states (22 atoms, 108 k-points, 726-point k-mesh for the density of states, spin-polarised): 58 s on 16 vCPUs (AMD EPYC)."]}}